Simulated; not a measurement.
{"fragment": "F", "formula": "F", "covered_by": "Pt*, 20 in the cell, or 12.7 a nm²", "face": "PtSi(011)", "about": "Part of a network of reactions for the thermal atomic layer deposition of PtSi on itself. The slab was cut from the crystal at rev-vdW-DF2's lattice (a = 5.657, b = 3.626, c = 5.967 Å), and is 8.2 Å thick, with its lowest 50% of atoms held and Si outermost. In rev-vdW-DF2 it had the lowest surface energy of 37 endings of 9 low-index faces that aren't polar, each in its smallest cell, at chemical potentials midway between those of the film's equilibria with its two neighbouring solids. In rev-vdW-DF2's tests of this slab with Cl, CO and an adatom, a finer k-mesh than the energies' moved an energy of adsorption by up to 0.02 eV (1.4%), and more held layers by 0.11 eV (9.7%), where the percentages are of those energies' mean size.", "method": "Plane-wave PAW DFT in our DFT code. rev-vdW-DF2 made the structures and vibrations, from starts that learned potentials proposed, and r²SCAN+rVV10, optB88-vdW and RPBE are single points on those structures. optB88-vdW is close kin to rev-vdW-DF2, so their agreement shows little. RPBE has no dispersion, so it binds large fragments too weakly, to the slab and to each other. A star marks what is adsorbed. Energies are electronic, with no zero-point energy unless they say so. PET-MAD ran with D3 dispersion. The slab is Pt48Si48, with its lowest 48 atoms held, in a cell of 1.58 nm² by 25 Å, with a dipole correction. Its k-mesh is 2×2 shifted for structures and 2×2 shifted for energies, which are extrapolated from a Gaussian smearing of 0.2 eV. Each energy had a search for lower electronic states. rev-vdW-DF2's also tested for a magnet, and the other methods have spin only where it found one. In a bond or a structure the slab's atoms are marked (s) and the layer's (l), and z is from the slab's highest atom under the layer alone. Atoms count as bonded within 1.22 times the sum of their covalent radii plus 0.1 Å, and hollows of different stacking aren't told apart. Wavenumbers are with the slab held still, so by the reduced mass the stretch of a bond to one of its atoms is too low, by up to about half where that atom is much the lighter. The layer is held still too, so the stretch of a heavy atom's bond to one of its light atoms can be several times too low. The layer serves as the surface. Its atoms stay near their places in the lowest arrangement found in which all touch the slab, and none of the slab's moves by over about 1.8 Å. Each energy is taken against that layer alone. Whatever the equation names is added to the whole layer. Whether such a layer would form, or last at a process's temperature, isn't tested here.", "the_layer_alone_in_rev-vdW-DF2": {"copies_by_their_bonds": {"Pt to 1 Pt and 2 Si": 8, "Pt to 2 Pt and 2 Si": 4, "Pt to 1 Pt and 1 Si": 4, "Pt to 3 Pt and 2 Si": 4}, "contacts_of_bonding_length_between_copies": {"Pt–Pt": 40}, "it_rebuilds_the_face": "It moves atoms of the slab by up to about 1.8 Å."}, "known_errors": ["Against 9 binding energies of H, O and small molecules on Ru, Rh and Ir, derived from measurements, the mean absolute error was 0.33 eV (29% of the mean size) in rev-vdW-DF2, 0.49 (43%) in r²SCAN+rVV10, 0.33 (29%) in optB88-vdW and 0.29 (25%) in RPBE. In rev-vdW-DF2, all of them were too strong. RPBE's error is mostly that of NH₃ and two alkanes, which it binds too weakly or not at all. In rev-vdW-DF2, 7 differences between them of over 0.2 eV (0.61 on average) were 25% off, and 100% had the right sign. So rev-vdW-DF2 missed our pass mark (0.2 eV and 25%, with differences under 50% off and 85% right in sign). Trends between faces are barely tested. No measured case had a halogen, a precursor or a large ligand, or was on Mo or a compound.", "That check is of clean faces. Among spectators only two values were checked, water's binding among O on Ru and CO's barrier to burning among O on Rh (with 0.44 of a layer, against the measured 0.5), and the mean absolute error was 0.18 eV (20% of the mean size) in rev-vdW-DF2, 0.33 (37%) in r²SCAN+rVV10, 0.18 (21%) in optB88-vdW and 0.27 (30%) in RPBE. These are too few for a pass.", "A lower arrangement may exist. A fragment that is no step's reactant has seldom had such a start.", "Of 161 random states and tops on covered faces, a search twice as long from another seed found one lower by over 0.1 eV for 29 (18%), by 1.12 eV at most, and only a higher one for 25. It found one for 1 of the 2 that had none.", "In 14 random cases with no spin in the narrower cells, VASP's r²SCAN+rVV10 gave the saddles' heights over their two ends within 0.008 eV of this program's on average (1.0% of their mean size), and 0.04 eV at worst."], "search": "The learned potential PET-MAD relaxed 32 starts. Another learned potential relaxed the lowest again, with more starts. DFT relaxed 2 of the proposed structures.", "reaction": "F(g) → F*", "its_energy_eV": {"covered": {"r²SCAN+rVV10": -4.95, "optB88-vdW": -5.16, "RPBE": -4.74, "signs": "agree"}, "clean": {"rev-vdW-DF2": -5.69, "r²SCAN+rVV10": -5.71, "optB88-vdW": -5.66, "RPBE": -5.3}}, "rise_from_the_clean_face_eV": {"rev-vdW-DF2": 0.62, "r²SCAN+rVV10": 0.75, "optB88-vdW": 0.5, "RPBE": 0.56, "range": "0.25 eV, 41% of their mean size (0.25 eV without RPBE)", "signs": "agree"}, "in_rev-vdW-DF2": {"bonded": "F to 1 Si", "bonded_on_the_clean_face": "F to 1 Si", "bonds_to_the_slab_Å": {"F1–Si(s)": [1.61]}, "bader_charge_e": -0.85, "work_function_eV": {"the_layer_alone": 5.6, "with_it": 5.76}, "structure_Å": "F1 0.00 0.00 2.62; Si(s) 0.21 -0.08 1.02"}, "doubts": ["Some of these results are doubtful; see the notes after them."], "notes_on_the_results": {"doubts": ["F* moves an atom of the slab or the layer by 1.07 Å, so it doesn't simply lie on the face as that was cut.", "The layer itself may not last. In rev-vdW-DF2 a structure of it in which one of the slab's atoms left its site lay 0.66 eV lower, and was set aside."]}, "run_times": ["a search for a fragment's layers with the learned potential PET-MAD (128 atoms): 9,086 s on 16 vCPUs (AMD EPYC).", "anneals by molecular dynamics, and relaxations with a learned potential, and not DFT (116 atoms): 107 s on one shared H100.", "relaxations with a learned potential, and not DFT, 2 runs (116 to 117 atoms): 4 s each on one shared H100.", "rev-vdW-DF2 relaxation of a slab in our DFT code, 6 runs (116 to 117 atoms): 219 to 370 s each on 16 vCPUs (AMD EPYC, Intel Xeon).", "rev-vdW-DF2 single point on a slab in our DFT code, with a search for lower electronic states, 3 runs (116 to 117 atoms): 47 to 553 s each on 16 vCPUs (AMD EPYC).", "a search for a fragment's poses with the learned potential PET-MAD (117 atoms): 158 s on 16 vCPUs (AMD EPYC).", "r²SCAN+rVV10 single point on a slab in our DFT code, with a search for lower electronic states, 2 runs (116 to 117 atoms): 206 to 282 s each on 16 vCPUs (AMD EPYC).", "optB88-vdW single point on a slab in our DFT code, with a search for lower electronic states, 2 runs (116 to 117 atoms): 61 to 67 s each on 16 vCPUs (AMD EPYC).", "RPBE single point on a slab in our DFT code, with a search for lower electronic states, 2 runs (116 to 117 atoms): 52 to 73 s each on 16 vCPUs (AMD EPYC, Intel Xeon).", "rev-vdW-DF2 force constants of an adsorbate by finite differences in our DFT code (117 atoms): 341 s on 16 vCPUs (Intel Xeon)."]}